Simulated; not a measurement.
{"formula": "Y2IrZnC", "space_group": "P4/mmm", "property": "Mössbauer parameters", "of": {"nucleus": "193Ir"}, "method": {"name": "r²SCAN", "program": "dft", "known_error": "These runs use's own PAW data, which differ from the ground state's."}, "notes": ["Spin–orbit coupling is left out, which can move the gradients at and beside Ir. In our tests it moved some heavy elements' by next to nothing, and Bi's in Bi₂Se₃ by over half."], "values": {"sites": {"Ir": {"isomer_shift_mm_per_s": 1.22, "quadrupole_splitting_mm_per_s": -9.37, "Vzz_1e21_V_per_m2": -60.7, "asymmetry": 0, "Vzz_axis": "along c (towards a neighbouring C)"}}}, "structure": {"cell": {"a": 4.99, "c": 3.84}, "sites": [["Y", "2e", 0, 0.5, 0.5], ["Ir", "1a", 0, 0, 0], ["Zn", "1c", 0.5, 0.5, 0], ["C", "1b", 0, 0, 0.5]], "relaxed_in": "r²SCAN", "starting_structure": "a calculated one from the Alexandria database"}, "ground_state": {"method": "r²SCAN", "program": "dft", "energy_above_hull_meV_per_atom": 63, "magnetic_order": "none"}, "notes_on_the_results": {"notes": ["The parameters are for atoms at rest. Velocities are for the γ ray of 73 keV. The splitting has the sign of eQVzz, for the ground level's tabulated quadrupole moment Q of +751 mb (Stone, IAEA, INDC(NDS)-0833, 2021).", "By Löwdin's projections in the DFT code, Ir's d orbitals hold 7.77 electrons, and dxy + dx²−y² − (dxz + dyz)/2 − dz² is +0.66, with z along the axis of Vzz. These counts move charge from anions to cations, so they compare only between sites with like neighbours, and to about 0.03 electron. A positive imbalance makes Vzz more positive, but uneven p orbitals, which aren't counted, often outweigh it.", "The isomer shift is against Ir metal, from the density at the nucleus by a straight line that is fitted to the measured shifts of 7 sites. So few sites make the known error itself unsure, and five of them are complex ions, which we calculated in salts of our own choice."]}, "run_times": {"this_property": ["r²SCAN single point with electric field gradients (5 atoms, 4,032 k-points): 14 s on 4 vCPUs (Intel Xeon).", "r²SCAN single point with electric field gradients on a coarser k-mesh as a check (5 atoms, 1,944 k-points): 11 s on 4 vCPUs (Intel Xeon).", "r²SCAN single point (5 atoms, 882 k-points): 13 s on 4 vCPUs (AMD EPYC).", "Together these used 2.5 vCPU-minutes."]}}